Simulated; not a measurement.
{"formula": "K2NaAlAs2", "space_group": "Ibam", "property": "dielectric response", "method": {"name": "r²SCAN perturbation theory for the field, and r²SCAN+rVV10 finite displacements for the vibrations, at 0 K", "program": "dft", "known_error": "In our tests against measurements, in r²SCAN, electronic permittivities of main-group and closed-shell compounds were typically 4% too high (65 crystals), and static ones under 20 were 4% off (85, mostly measured at room temperature)."}, "notes": ["The indices and the reflectance, at normal incidence, hold well below the gap and above the vibrations, and the polarisability is by Clausius and Mossotti's relation. A single permittivity is a mean over directions, and the single index and the reflectance follow from the mean electronic permittivity. The principal indices are listed lowest first, and the birefringence is their spread.", "Tensors have x along a and y in the plane of a and b, and a Born tensor is that of the atom at its site's listed position, with a row for each direction of the field.", "The listed frequencies are harmonic, at Γ and transverse, with each degenerate set given once. Stability away from Γ wasn't calculated.", "The remaining notes are on the crystal's structure and ground state.", "The gap in r²SCAN+rVV10 is typically 20 to 30% too narrow, by our tests."], "values": {"static_permittivity": 10.1, "electronic_permittivity": 5.73, "ionic_permittivity": 4.38, "refractive_index": 2.39, "principal_refractive_indices": [2.251, 2.373, 2.55], "birefringence": 0.299, "reflectance_below_the_gap": 0.169, "electronic_polarisability_Å3_per_formula_unit": 23.3, "static_permittivity_tensor": [[9.59, 0, 0], [0, 8.62, 0], [0, 0, 12.1]], "electronic_permittivity_tensor": [[5.63, 0, 0], [0, 5.07, 0], [0, 0, 6.5]], "born_charges_e": [{"site": "K", "mean": 1.12, "tensor": [[1.0, -0.23, 0], [-0.11, 1.31, 0], [0, 0, 1.06]]}, {"site": "Na", "mean": 0.8, "tensor": [[1.29, 0, 0], [0, 0.29, 0], [0, 0, 0.81]]}, {"site": "Al", "mean": 1.85, "tensor": [[1.34, 0, 0], [0, 0.94, 0], [0, 0, 3.26]]}, {"site": "As", "mean": -2.44, "tensor": [[-2.32, 0.67, 0], [0.51, -1.93, 0], [0, 0, -3.09]]}], "infrared_active_frequencies_cm-1": [83, 99, 103, 113, 119, 136, 139, 155, 195, 214, 264, 324, 328], "permittivity_that_each_adds": [0.43, 0.83, 0.45, 0.3, 0.05, 0.62, 0.09, 0.11, 0.0, 0.42, 0.93, 0.08, 0.06], "other_optical_frequencies_cm-1": [81, 88, 89, 98, 101, 107, 126, 130, 131, 133, 140, 153, 171, 172, 182, 186, 232, 258, 266, 335], "highest_polar_longitudinal_frequency_cm-1": 335}, "structure": {"cell": {"a": 6.689, "b": 14.841, "c": 6.433}, "sites": [["K", "8j", 0.2356, 0.1752, 0], ["Na", "4a", 0, 0, 0.25], ["Al", "4b", 0.5, 0, 0.25], ["As", "8j", 0.2022, 0.4051, 0]], "relaxed_in": "r²SCAN+rVV10", "starting_structure": "a calculated one from the Materials Project"}, "ground_state": {"method": "r²SCAN+rVV10", "program": "dft", "energy_above_hull_meV_per_atom": 0, "magnetic_order": "none"}, "notes_on_the_results": {"notes": ["Of the 4.38 that the ions add to the mean permittivity, 0.93 comes from the vibration at 264 cm⁻¹ (kinetic energy 82% Al and 17% As), 0.83 from that at 99 cm⁻¹ (72% K and 21% As) and 0.62 from that at 136 cm⁻¹ (80% K and 18% As). The lowest vibration that adds 0.1 or more is at 83 cm⁻¹ (65% K and 30% As), and adds 0.43. The polar vibrations' mean frequency, weighted by what each adds and taken over inverse squares, is 124 cm⁻¹.", "The lowest optical vibration's kinetic energy is 61% As and 35% K, and the highest one's 91% Al.", "The structure's symmetry forbids piezoelectricity."]}, "run_times": {"this_property": ["r²SCAN+rVV10 finite-difference Γ-point phonons with their ground state (12 atoms, 48 k-points): 47 s on 16 vCPUs (AMD EPYC).", "r²SCAN DFPT permittivity and Born charges with their ground state (12 atoms, 48 k-points, 216-point k-mesh for the density and further k-points of its own for the field's response): 3.1 min on 4 vCPUs (Intel Xeon Platinum 8259CL).", "Together these used 25 vCPU-minutes."]}}